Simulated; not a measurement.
{"formula": "Ba2TmInSe5", "space_group": "Cmc2_1", "property": "orbital make-up of the electronic states", "method": {"name": "r²SCAN+rVV10, with Löwdin's projections of the states", "program": "our DFT code", "known_error": "In our tests on 61 crystals, our DFT code and VASP agreed within 0.05 eV on a centre and 1 point on a share nine times in ten, but another choice of orbitals often changes a share by 10 to 60% of itself, and typically moves a centre by 0.1 eV, or by 0.3 for an early metal's d and 0.7 for a metal's p."}, "notes": ["Our DFT code projects the states on free atoms' orbitals, made orthogonal by Löwdin's method, and our own script averages over energy, so counts and shares are approximate.", "A shell's centre is the mean energy of the middle 80% of its filled states, over all its element's atoms, and its marks are the means around their 10% and 90% points. Its count includes its share of the bonds, so a formally empty shell has one too.", "Energies are from the valence-band top, and states are counted down to −17 eV. A shell may have gaps between its marks, so its centre is a mean and needn't be a level. Weight in a distant band can pull a mark far out, and the centre too.", "The shares of the highest filled and the lowest empty state are means over any states that are degenerate with them. Those within 0.3 eV can differ, since a flatter band nearby can outweigh that state.", "The rest of the states lies in shells that aren't named, such as most elements' outer s, or in no orbital, as between the atoms. Most metals' empty p shells aren't projected on, so their neighbours' counts and shares take in part of that weight.", "The empty d shell of Ba is projected on for the shares, and not for the counts.", "The d shells of Ba and Tm are wide enough to take in part of the neighbours' states, so their weight in the filled states can be too high.", "These states are calculated without spin–orbit coupling, which would split Ba 5p, In 5p and Se 4p.", "The remaining notes are on the crystal's structure and ground state.", "Tm is calculated as trivalent, with its 4f electrons held in the core, so their moment and levels are left out. Its PAW file is pslibrary's, regenerated with an added f projector that was set by agreement with VASP.", "Tm's empty 4f level may really lie below the conduction band, and narrow the gap.", "The gap in r²SCAN+rVV10 is typically 20 to 30% too narrow, by our tests."], "structure": {"cell": {"a": 4.24, "b": 18.746, "c": 13.303}, "sites": [["Ba", "4a", 0, 0.1178, 0], ["Ba", "4a", 0, 0.1334, 0.3689], ["Tm", "4a", 0, 0.2108, 0.6641], ["In", "4a", 0, 0.4478, 0.2445], ["Se", "4a", 0, 0.0515, 0.6304], ["Se", "4a", 0, 0.2911, 0.0268], ["Se", "4a", 0, 0.3119, 0.3108], ["Se", "4a", 0, 0.3551, 0.6816], ["Se", "4a", 0, 0.495, 0.9158]], "relaxed_in": "r²SCAN+rVV10", "starting_structure": "a calculated one from the Open Quantum Materials Database"}, "values": {"filled_shells": {"Ba 5p": {"electrons_per_atom": 6.0, "centre_eV": -12.17, "lower_mark_eV": -12.8, "upper_mark_eV": -11.1}, "Tm 5d": {"electrons_per_atom": 1.8, "centre_eV": null, "lower_mark_eV": null, "upper_mark_eV": -0.9}, "In 5s": {"electrons_per_atom": 1.0, "centre_eV": -5.97, "lower_mark_eV": -12.6, "upper_mark_eV": -3.8}, "In 5p": {"electrons_per_atom": 1.6, "centre_eV": null, "lower_mark_eV": null, "upper_mark_eV": -1.6}, "Se 4p": {"electrons_per_atom": 4.9, "centre_eV": -1.63, "lower_mark_eV": -3.5, "upper_mark_eV": -0.5}}, "shares_within_0.3_eV_of_the_valence_band_top_percent": {"Se 4p": 91, "Ba 5d": 3, "Tm 5d": 2, "In 5p": 1, "the rest": 2}, "shares_within_0.3_eV_of_the_conduction_band_bottom_percent": {"In 5s": 38, "Se 4p": 29, "In 5p": 8, "Ba 5d": 7, "Tm 5d": 2, "the rest": 16}, "shares_of_the_highest_filled_state_percent": {"Se 4p": 95, "Ba 5d": 1, "Tm 5d": 1, "In 5p": 1, "the rest": 2}, "shares_of_the_lowest_empty_state_percent": {"In 5s": 39, "Se 4p": 25, "Ba 5d": 8, "In 5p": 7, "Tm 5d": 1, "the rest": 20}}, "ground_state": {"method": "r²SCAN+rVV10", "program": "our DFT code", "energy_above_hull_meV_per_atom": 0, "magnetic_order_without_4f_moments": "none"}, "notes_on_the_results": {"notes": ["Part of Tm 5d lies far down, among the s bands, which pull its lower mark down to −11.6 eV, and can pull its centre too, which comes out at −2.92 eV, so neither is given as a value.", "Part of In 5p lies far down, among the s bands, which pull its lower mark down to −12.6 eV, and can pull its centre too, which comes out at −5.23 eV, so neither is given as a value.", "The highest energy at which Ba 5p holds most of the states is −11.91 eV, with no empty range between that and the next filled states."]}, "run_times": {"this_property": ["Our DFT code, r²SCAN+rVV10 single point with density of states, 2 runs (18 atoms, 108 k-points, 980-point k-mesh for the density of states): 4.0 to 6.8 min each on 16 vCPUs (AMD EPYC).", "Of these, the runs added for the analysis of the shells (methods run: r²SCAN+rVV10) used 1.8 vCPU-hours.", "Of these, the runs added for the analysis of the band edges (methods run: r²SCAN+rVV10) used 63 vCPU-minutes.", "A calculation may also rest on runs that weren't added for it."]}}